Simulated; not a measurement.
{"material": "amorphous Ta₆₆Nb₁₈Zr₁₁La₅ oxide", "family": "optical oxide films and glasses", "design": {"base": "Ta", "second": "Zr", "second_percent": 11, "third": "La", "third_percent": 5, "fourth": "Nb", "fourth_percent": 18}, "nominal_atomic_percent": {"La": 1.47, "Nb": 5.3, "O": 70.54, "Ta": 19.44, "Zr": 3.24}, "method": "One cell of this glass, which learned potentials quenched from the melt and DFT then relaxed. One cell's values scatter about the glass's. Springs kept the hot anions from pairing. So fast a quench leaves more disorder than a real glass has, and the composition may really crystallise or unmix. VASP then calculated the cells in r²SCAN+rVV10 at one k-point, without spin. A cell counts as relaxed if no force is over 0.15 eV/Å. A learned potential proposes how the ions follow a strain or a field, and directions in which it slides are pinned. That can leave one cell's modulus a fifth too high. The moduli are Voigt's averages, an upper bound. Neighbours are counted within 1.32 times the cation's usual distance to its three nearest anions, and their means are over the cations. The mean bond length averages each kind of bond's median. The formation energy is from the elements' crystals and molecules, whose runs had their own cutoff and k-meshes, with no correction. The electrons' responses are plain r²SCAN's. The spectrum is of independent electrons on a finer mesh, with the empty bands raised by HSE06's shift. Tauc's line is fitted where α is 30,000 to 200,000 per cm, and no gap is given where it ends well below the cells' lowest transitions. The index is at 633 nm, from ε∞ in a finite field, with that spectrum's dispersion.", "check_against_measurements": {"summary": "Against measurements on dense films and bulk glasses of oxides and oxynitrides, this method's mean error, and its root-mean-square error in a change, were: density 1% low and 5% (45 cases); Young's modulus 18% low and 21% (29 cases); index 1% high and 3% (34 cases); dielectric constant κ 3% low and 37% (76 cases); Tauc gap 13% low and 23% (31 cases, and 1 with no value). Over amorphous materials of all sorts, they were 1% high and 2% for 50 bond lengths, and 1% high and 13% for 53 coordination numbers. No formation energy or thermal conductivity was compared.", "properties": {"density": {"bar": "met", "least_change_taken_as_resolved": "12%"}, "Young's modulus": {"bar": "missed, with an error in a change of 21% (23% among films), against a bar of 11% and 64% for predicting no change", "least_change_taken_as_resolved": "26%"}, "refractive index": {"bar": "missed, with an error in a change of 4.1% among films, against a bar of 3.5% and 19% for predicting no change", "least_change_taken_as_resolved": "7%"}, "dielectric constant κ": {"bar": "missed, with an error in a change of 37% (45% among films), against a bar of 15% and 90% for predicting no change", "least_change_taken_as_resolved": "57%"}, "Tauc gap": {"bar": "missed, with an error in a change of 23%, against a bar of 9% and 39% for predicting no change", "least_change_taken_as_resolved": "26%"}, "mean bond length": {"bar": "missed, with an error in a change of 2.7% among films, against a bar of 2% and 22% for predicting no change", "least_change_taken_as_resolved": "4%"}, "mean coordination number": {"bar": "missed, with an error in a change of 13% (15% among films), against a bar of 10% and 69% for predicting no change", "least_change_taken_as_resolved": "17%"}}}, "atoms_in_the_cell": {"La": 2, "Nb": 5, "O": 69, "Ta": 19, "Zr": 3}, "density_g_per_cm3": 6.726, "youngs_modulus_gpa": 71.472, "mean_coordination": 5.897, "mean_bond_length_angstrom": 2.02, "formation_energy_ev_per_atom": -3.102, "static_dielectric_constant": 18.519, "refractive_index": 2.109, "tauc_gap_ev": 4.5, "bulk_modulus_gpa": 69.936, "shear_modulus_gpa": 26.876, "electronic_dielectric_constant": 4.265, "hse06_gap_between_levels_at_gamma_ev": 4.47, "failures": [], "structure_from_the_learned_potential": {"cubic_cell_side_angstrom": 11.266, "positions_angstrom": {"La": [[2.526, 0.422, 8.045], [10.591, 7.956, 6.397]], "Nb": [[3.58, 3.541, 9.705], [10.595, 3.417, 7.383], [7.22, 7.433, 5.095], [0.459, 5.549, 9.353], [0.344, 6.233, 1.582]], "O": [[9.555, 2.455, 11.03], [5.838, 7.107, 0.098], [1.133, 7.177, 8.593], [0.759, 3.914, 6.313], [8.369, 6.788, 6.398], [9.263, 7.612, 8.639], [4.557, 9.415, 4.127], [9.137, 10.065, 2.416], [8.634, 7.7, 0.861], [0.352, 0.608, 10.115], [2.599, 10.979, 0.249], [2.138, 4.935, 9.649], [5.191, 5.958, 2.245], [2.764, 8.647, 6.642], [0.21, 10.302, 5.631], [0.685, 6.446, 5.437], [7.616, 6.253, 3.713], [6.852, 8.616, 9.273], [4.357, 2.566, 2.315], [10.543, 5.554, 7.77], [4.232, 9.44, 8.906], [6.699, 11.159, 3.085], [1.602, 9.658, 9.127], [1.554, 3.841, 3.839], [6.669, 1.712, 6.679], [4.135, 4.835, 11.178], [9.823, 9.754, 10.687], [2.991, 6.592, 4.295], [0.589, 8.552, 0.447], [6.874, 9.342, 5.344], [9.095, 8.542, 4.624], [10.784, 7.622, 2.488], [5.857, 9.899, 0.358], [6.591, 5.95, 8.216], [3.53, 7.623, 10.456], [7.553, 0.001, 8.987], [3.465, 4.753, 6.181], [9.599, 3.574, 4.664], [11.142, 3.602, 9.123], [6.881, 2.828, 9.665], [5.475, 6.956, 5.752], [4.037, 8.382, 1.691], [4.73, 0.892, 8.609], [4.585, 0.182, 1.966], [6.883, 2.558, 3.839], [11.035, 5.944, 11.057], [9.696, 10.201, 7.519], [2.093, 0.818, 2.843], [0.134, 1.404, 4.666], [8.667, 4.207, 7.247], [11.217, 11.021, 1.177], [6.33, 4.406, 5.935], [1.886, 9.353, 3.984], [2.193, 6.176, 1.562], [3.954, 6.656, 7.992], [8.598, 4.93, 9.918], [7.738, 4.728, 1.148], [9.281, 2.006, 6.78], [2.39, 2.52, 8.812], [2.759, 0.382, 5.658], [1.459, 2.352, 0.772], [6.996, 2.133, 0.985], [6.767, 8.535, 2.792], [4.803, 3.937, 8.364], [10.95, 4.75, 2.413], [10.346, 2.085, 2.228], [0.263, 1.396, 7.386], [8.892, 0.234, 4.998], [3.961, 2.14, 10.975]], "Ta": [[7.993, 3.465, 11.067], [8.096, 10.106, 4.071], [1.535, 11.255, 4.421], [8.437, 5.877, 8.274], [3.205, 8.357, 4.836], [3.176, 1.402, 1.288], [5.258, 9.603, 2.297], [11.09, 1.511, 0.478], [1.933, 5.109, 5.173], [6.449, 1.391, 8.48], [2.91, 8.04, 8.589], [9.957, 8.927, 1.21], [10.304, 0.353, 6.408], [4.036, 6.4, 0.883], [5.363, 8.695, 10.325], [6.045, 1.664, 2.482], [11.008, 3.073, 3.632], [5.129, 5.366, 6.997], [1.047, 10.193, 10.865]], "Zr": [[7.744, 3.052, 5.625], [8.642, 9.527, 9.133], [7.121, 6.534, 1.782]]}}, "structure_relaxed_by_dft": {"cubic_cell_side_angstrom": 11.112, "positions_angstrom": {"La": [[2.261, 0.4, 7.721], [10.828, 8.012, 6.592]], "Nb": [[3.582, 3.247, 9.518], [10.392, 3.328, 7.257], [7.005, 6.849, 5.385], [0.481, 5.303, 9.498], [0.498, 6.336, 1.742]], "O": [[9.242, 2.382, 10.761], [5.949, 6.87, 0.043], [1.181, 6.942, 8.743], [0.338, 3.983, 5.796], [8.742, 6.754, 6.149], [9.219, 7.616, 8.535], [4.32, 9.002, 3.889], [8.948, 10.075, 2.485], [8.529, 7.747, 0.779], [0.35, 0.627, 9.813], [2.442, 10.759, 0.204], [2.149, 4.678, 9.792], [5.233, 5.875, 2.246], [2.851, 8.524, 6.644], [0.595, 10.37, 6.147], [1.343, 6.578, 5.677], [7.606, 6.282, 3.772], [6.712, 8.414, 9.187], [4.081, 2.537, 2.294], [10.468, 5.471, 7.836], [4.128, 9.324, 8.979], [6.456, 11.062, 3.222], [1.487, 9.409, 8.909], [1.714, 3.241, 3.819], [6.282, 1.829, 6.557], [4.377, 4.551, 10.936], [9.812, 9.662, 10.502], [2.88, 6.259, 3.78], [0.576, 8.396, 0.518], [7.029, 8.746, 5.296], [9.587, 9.6, 5.025], [10.572, 7.706, 2.588], [6.055, 9.877, 0.375], [6.616, 6.212, 7.477], [3.632, 7.264, 10.215], [7.239, 11.106, 8.821], [3.36, 4.459, 5.806], [9.311, 3.307, 4.498], [10.961, 3.47, 9.077], [6.607, 2.821, 9.58], [4.91, 6.866, 5.485], [4.239, 8.31, 1.232], [4.434, 1.032, 8.526], [4.454, 0.161, 1.899], [6.517, 2.668, 3.811], [10.865, 5.608, 0.158], [9.51, 10.188, 7.565], [1.884, 0.593, 2.753], [10.998, 1.025, 4.445], [8.562, 4.191, 7.052], [10.928, 10.992, 1.1], [6.338, 4.655, 5.608], [1.76, 8.984, 4.135], [2.284, 6.211, 1.297], [3.84, 6.374, 7.812], [8.247, 4.96, 9.69], [7.829, 4.746, 1.216], [8.97, 1.896, 6.945], [2.287, 2.576, 8.464], [2.905, 0.365, 5.409], [1.442, 2.365, 0.579], [6.801, 2.213, 1.021], [6.819, 8.568, 2.722], [4.806, 3.799, 8.096], [0.284, 5.116, 3.122], [10.4, 2.46, 2.028], [0.155, 1.568, 7.022], [8.267, 0.569, 5.021], [3.866, 1.939, 10.811]], "Ta": [[7.767, 3.491, 10.939], [7.942, 9.998, 4.109], [1.54, 10.849, 4.436], [8.428, 5.912, 8.06], [3.199, 7.82, 4.86], [2.942, 1.314, 1.312], [5.247, 9.513, 2.256], [10.875, 1.581, 0.296], [1.862, 4.944, 4.779], [6.187, 1.437, 8.351], [2.902, 7.873, 8.499], [9.82, 8.944, 1.274], [9.92, 0.291, 6.176], [4.162, 6.128, 0.741], [5.291, 8.596, 10.364], [5.795, 1.691, 2.474], [10.943, 2.84, 3.741], [4.867, 5.15, 6.771], [0.905, 10.013, 10.608]], "Zr": [[7.579, 2.948, 5.515], [8.415, 9.454, 9.094], [7.12, 6.53, 1.797]]}}, "run_times": ["melt and quench on the learned potential PET-MAD-S 1.6 (with VASP's single points, to correct its pressure), 6 runs (98 to 102 atoms): 4,207 to 4,704 s each on 4 vCPUs (Intel Xeon).", "r²SCAN+rVV10 relaxation in VASP, 6 runs (98 to 102 atoms): 489 to 4,031 s each on 16 vCPUs (AMD EPYC, Intel Xeon).", "r²SCAN response to a field in VASP, 4 runs (98 to 102 atoms): 2,615 to 5,898 s each on 16 vCPUs (AMD EPYC, Intel Xeon).", "r²SCAN response to a field in VASP (again, by damped steps, as the Born charges had missed their sum rule) (98 atoms): 4,809 s on 16 vCPUs (AMD EPYC).", "r²SCAN+rVV10 force constants in VASP, 4 runs (98 to 102 atoms): 581 to 714 s each on 16 vCPUs (AMD EPYC, Intel Xeon).", "r²SCAN+rVV10 elastic constants in VASP, 6 runs (98 to 102 atoms): 1,076 to 1,743 s each on 16 vCPUs (AMD EPYC).", "HSE06 levels in VASP, 4 runs (98 to 102 atoms): 313 to 521 s each on 16 vCPUs (AMD EPYC, Intel Xeon).", "r²SCAN optical spectrum in VASP, 4 runs (98 to 102 atoms): 693 to 1,307 s each on 16 vCPUs (AMD EPYC)."]}